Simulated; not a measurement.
{"formula": "Li2Sr4Cd3P6", "space_group": "Cmcm", "property": "relaxed structure and formation energy", "method": {"name": "r²SCAN", "program": "dft", "known_error": "On compounds other than oxides and halides in our tests, it missed measured formation enthalpies by 0.06 eV per atom and volumes by 1.6% on average. Its competing phases and elements may have used any of our builds. Put on one zero, their energies agreed within 0.13 meV per atom in nine of ten, but about one magnetic run in fifty ended in another state."}, "notes": ["A learned potential took the relaxation's first steps, and DFT finished it. No distortion of lower symmetry was looked for, except any that an order of spins or orbitals brings, so the crystal may be unstable against one.", "The hull is built from a list of measured and predicted phases of these elements, in the same method. Most of those were relaxed by a learned potential and then loosely by DFT, which in a few left the potential's cell as it was.", "A label such as Li1 counts that element's sites, in the structure's order.", "Our list of phases has no other structure of this formula, so none was compared."], "values": {"formation_energy_eV_per_atom": -0.976, "energy_above_hull_meV_per_atom": 0, "cohesive_energy_eV_per_atom": 3.23, "band_gap_eV": 0.98, "gap_is_direct": false, "least_direct_gap_eV": 1.01, "density_g_per_cm3": 4.32, "volume_Å3_per_atom": 22.73, "magnetic_order": "none", "dimensions_of_bonding": 3, "is_polar": false, "nearest_neighbours_Å": {"P–P": 2.28, "Li–P": 2.45, "Cd–P": 2.61, "Sr–P": 3.09}, "neighbours": {"Li1": "3 P (2 at 2.45 and 1 at 2.50 Å) and 1 Cd at 2.73 Å [LiP₃, flat, with angles of 117 and 126°]", "Li2": "4 P (2 at 2.60 and 2 at 2.71 Å) and 5 Cd (1 at 2.88 and 4 at 3.03 Å) [LiP₄ tetrahedron, angles 107 to 115°]", "Sr1": "6 P (4 at 3.09 and 2 at 3.23 Å) [SrP₆ octahedron, angles 85 to 92°]", "Sr2": "7 P at 3.11 to 3.29 Å", "Cd1 and Cd2": "4 P at 2.61 to 2.81 Å and 2 Li at 2.73 to 3.03 Å [CdP₄ tetrahedron, angles 103 to 114°]", "P1": "2 Li at 2.45 Å (126° apart), 2 Cd at 2.73 Å and 4 Sr (2 at 3.09 and 2 at 3.29 Å)", "P2": "3 Li (1 at 2.50 and 2 at 2.71 Å), 2 Cd at 2.63 Å and 4 Sr at 3.17 Å", "P3": "1 P at 2.28 Å, 1 Cd at 2.81 Å and 6 Sr (2 at 3.11, 2 at 3.22 and 2 at 3.23 Å)", "P4": "1 Li at 2.60 Å, 3 Cd (2 at 2.61 and 1 at 2.64 Å) and 3 Sr at 3.09 Å"}, "shortest_distances_of_other_pairs_Å": {"Li–Sr": 3.34, "Sr–Cd": 3.41, "Sr–Sr": 3.73}, "lowest_mixture_of_other_formulas": [{"formula": "SrCd2P2", "space_group": "P-3m1", "share_of_atoms": 0.444, "formation_energy_eV_per_atom": -0.752, "structure_is_from": "the Materials Project"}, {"formula": "Li4Sr3P4", "space_group": "Immm", "share_of_atoms": 0.367, "formation_energy_eV_per_atom": -1.089, "structure_is_by_analogy": true}, {"formula": "Sr2CdP2", "space_group": "Cmc2_1", "share_of_atoms": 0.111, "formation_energy_eV_per_atom": -1.096, "structure_is_by_analogy": true}, {"formula": "Sr3P4", "space_group": "Fdd2", "share_of_atoms": 0.078, "formation_energy_eV_per_atom": -1.147, "structure_is_from": "the Materials Project"}], "energy_above_that_mixture_meV_per_atom": -31}, "structure": {"cell": {"a": 4.37, "b": 19.444, "c": 16.052}, "sites": [["Li", "4c", 0, 0.0609, 0.25], ["Li", "4c", 0, 0.3495, 0.25], ["Sr", "8f", 0, 0.3285, 0.569], ["Sr", "8f", 0, 0.485, 0.1223], ["Cd", "4c", 0, 0.2014, 0.25], ["Cd", "8f", 0, 0.1495, 0.6193], ["P", "4c", 0, 0.6175, 0.25], ["P", "4c", 0, 0.9323, 0.25], ["P", "8f", 0, 0.0571, 0.0156], ["P", "8f", 0, 0.2776, 0.1136]], "relaxed_in": "r²SCAN", "before_relaxation": {"source": "a guess, made by putting other elements into another crystal's structure, and relaxing or resizing it with learned potentials", "space_group": "Cmcm", "cell": {"a": 4.36, "b": 19.467, "c": 16.059}, "sites": [["Li", "4c", 0, 0.0608, 0.25], ["Li", "4c", 0, 0.3499, 0.25], ["Sr", "8f", 0, 0.3282, 0.5688], ["Sr", "8f", 0, 0.4853, 0.1224], ["Cd", "4c", 0, 0.2012, 0.25], ["Cd", "8f", 0, 0.1491, 0.6191], ["P", "4c", 0, 0.6181, 0.25], ["P", "4c", 0, 0.9323, 0.25], ["P", "8f", 0, 0.0575, 0.0144], ["P", "8f", 0, 0.2782, 0.1141]]}}, "notes_on_the_results": {"notes": ["Through its 3 P, Li1 shares edges with 4 Sr and 1 Cd, and corners with 4 Li (Li–P–Li 126°), 4 Sr and 4 Cd. Through its 4 P, Li2 shares edges with 2 Sr and 5 Cd, and corners with 4 Li (Li–P–Li 107 to 126°) and 10 Sr. Through its 6 P, Sr1 shares a face with 1 Sr, edges with 5 Sr and 5 Cd, and corners with 5 Li, 6 Sr (Sr–P–Sr 130 to 148°) and 3 Cd. Through its 7 P, Sr2 shares faces with 5 Sr, edges with 3 Li, 3 Sr and 2 Cd, and corners with 2 Li, 7 Sr and 6 Cd. Through its 4 P, Cd1 shares edges with 2 Li and 4 Sr, and corners with 2 Li, 6 Sr and 6 Cd (Cd–P–Cd 106 to 107°). Through its 4 P, Cd2 shares edges with 2 Li and 5 Sr, and corners with 1 Li, 6 Sr and 5 Cd (Cd–P–Cd 106 to 114°).", "The formation energy is relative to bcc Li, fcc Sr (ferromagnetic in r²SCAN, unlike the real metal; the moments lower that metal by about 8 meV per Sr atom), hcp Cd and black P (measured enthalpies usually start from red P or else from white P, which lies higher).", "The relaxed crystal is itself among the listed phases, one built by analogy with a form of Li₂Ba₄Cd₃P₆.", "No moments survive from a start with parallel spins.", "The band gap is indirect, from the zone-boundary point k = (0, 1, 0) to a point near k = (0, 0.59, 0). At their nearest, the two edges' k-points lie 0.13 Å⁻¹ apart. The least direct gap lies at a point near k = (0, 1, 0.25). Here k is in the reciprocal axes of the conventional cell.", "At its size, the gap in r²SCAN is typically 20 to 40% too narrow, by our tests, and can be under half the real one."]}, "run_times": {"relaxation_and_ground_state": ["The learned potential PET-MAD, first guess at the structure, which DFT may not use (30 atoms): 13 s on 4 vCPUs (Intel Xeon).", "r²SCAN single point, 2 runs (30 atoms): 18 s (20 k-points, spin-polarised) and 64 s (80 k-points) on 16 vCPUs (Intel Xeon).", "r²SCAN relaxation (30 atoms, 20 k-points, 6 steps): 19 s on 16 vCPUs (Intel Xeon).", "r²SCAN single point with band energies, 3 runs (30 atoms, 40 k-points): from 32 s (bands at 13 k-points) to 43 s (bands at 67 k-points) on 16 vCPUs (Intel Xeon), summing to 1.9 min.", "Together these used 59 vCPU-minutes."]}}